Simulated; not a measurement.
{"formula": "Sc5SeS4", "space_group": "R-3m", "property": "phonon spectrum", "method": {"name": "harmonic phonons by finite displacements in r²SCAN", "program": "The DFT code for the forces and phonopy 4.13 for the interpolation, with our own scripts for the force constants and sums", "known_error": "In our tests on crystals that r²SCAN makes metals without moments, the entropy at 298 K was typically 2% from the measured one and at worst 13% too low (13 crystals), the highest optical frequency at Γ, without any longitudinal shift, typically 4% and at worst 14% (14), and the zone's boundary wasn't tested."}, "notes": ["The force constants are from frozen waves at 8 distinct wavevectors, on a superlattice that is at least 14 Å across.", "The electrons are smeared by 0.15 eV, which weakens any anomaly that comes from the Fermi surface.", "The sums over the modes are given whether or not the crystal survives to each temperature, and leave out anharmonicity, thermal expansion and the electrons' part.", "The k-points can move a metal's low modes far: in our tests a denser mesh raised one by half in one metal, and made a large imaginary one real in another.", "An instability that the Fermi surface causes between the calculated wavevectors could be missed, as could a weak one to a uniform strain.", "The Debye temperature is that of a Debye spectrum with the same mean frequency, and can lie far from the usual one, which rests on the sound waves.", "The dispersion's lines are in the reciprocal axes of the conventional cell, and run from Γ up to the wave that doubles the primitive cell. A point with * is interpolated, which is least sure for the lowest branches, and can make a real mode imaginary.", "Wavevectors q are in the reciprocal axes of the conventional cell."], "values": {"has_imaginary_modes": false, "highest_frequency_cm-1": 335, "optical_frequencies_at_gamma_cm-1": [93, 93, 95, 95, 124, 130, 151, 161, 161, 171, 171, 183, 202, 202, 218, 277, 277, 295, 295, 306, 308, 322, 325, 328, 328, 330, 330], "frequencies_at_zone_boundary_cm-1": {"q = (0, 0, 3/2)": [47, 47, 51, 51, 64, 70, 133, 133, 133, 133, 133, 164, 176, 183, 183, 198, 198, 219, 277, 277, 295, 295, 306, 308, 324, 325, 328, 328, 330, 330], "q = (0, 1/2, 1)": [66, 95, 106, 106, 116, 127, 132, 135, 136, 139, 152, 163, 166, 172, 179, 188, 200, 220, 276, 279, 294, 302, 307, 309, 320, 321, 326, 326, 335, 335], "q = (1/2, 0, 1/2)": [74, 91, 107, 109, 121, 126, 126, 130, 137, 148, 152, 155, 160, 181, 183, 187, 198, 220, 276, 279, 295, 302, 307, 309, 320, 321, 325, 328, 335, 335]}, "dispersion_cm-1": {"(ζ, 0, 0)": {"ζ = 0": [0, 0, 0, 93, 93, 95, 95, 124, 130, 151, 161, 161, 171, 171, 183, 202, 202, 218, 277, 277, 295, 295, 306, 307, 322, 325, 328, 328, 330, 330], "ζ = 3/4": [84, 88, 105, 108, 113, 118, 126, 129, 141, 148, 148, 160, 165, 167, 169, 197, 205, 213, 277, 288, 295, 295, 300, 307, 321, 322, 328, 328, 330, 330], "ζ = 3/2": [66, 95, 106, 106, 116, 127, 132, 135, 136, 139, 152, 163, 166, 172, 179, 188, 200, 220, 276, 279, 294, 302, 307, 309, 320, 321, 326, 326, 335, 335]}, "(ζ, ζ, 0)": {"ζ = 0": [0, 0, 0, 93, 93, 95, 95, 124, 130, 151, 161, 161, 171, 171, 183, 202, 202, 218, 277, 277, 295, 295, 306, 307, 322, 325, 328, 328, 330, 330], "ζ = 1/3*": [109, 110, 114, 126, 127, 132, 134, 135, 138, 138, 149, 150, 151, 156, 158, 196, 209, 209, 285, 285, 291, 297, 305, 305, 321, 321, 329, 330, 331, 331], "ζ = 1/2": [66, 95, 106, 106, 116, 127, 132, 135, 136, 139, 152, 163, 166, 172, 179, 188, 200, 220, 276, 279, 294, 302, 307, 309, 320, 321, 326, 326, 335, 335]}, "(0, 0, ζ)": {"ζ = 0": [0, 0, 0, 93, 93, 95, 95, 124, 130, 151, 161, 161, 171, 171, 183, 202, 202, 218, 277, 277, 295, 295, 306, 307, 322, 325, 328, 328, 330, 330], "ζ = 3/4*": [25, 25, 33, 72, 72, 99, 115, 115, 140, 150, 150, 152, 178, 178, 182, 200, 200, 218, 277, 277, 295, 295, 306, 308, 323, 325, 328, 328, 330, 330], "ζ = 3/2": [47, 47, 51, 51, 64, 70, 133, 133, 133, 133, 133, 164, 176, 183, 183, 198, 198, 219, 277, 277, 295, 295, 306, 308, 324, 325, 328, 328, 330, 330]}}, "density_of_states": {"bin_width_cm-1": 20, "percent_of_modes": [0, 0, 0, 1, 3, 9, 16, 12, 8, 4, 6, 0, 0, 3, 9, 8, 19]}, "mean_frequency_cm-1": 211, "mean_frequency_by_element_cm-1": {"Sc": 172, "Se": 155, "S": 273}, "debye_temperature_of_the_mean_frequency_K": 404, "widest_gap_cm-1": 55, "branch_groups": [{"branches": 18, "range_cm-1": [0, 220], "kinetic_energy_percent": {"Sc": 70, "Se": 17, "S": 14}}, {"branches": 6, "range_cm-1": [275, 309], "kinetic_energy_percent": {"S": 83, "Sc": 17}}, {"branches": 6, "range_cm-1": [319, 335], "kinetic_energy_percent": {"S": 76, "Sc": 24}}], "zero_point_energy_meV_per_atom": 39.2, "vibrational_free_energy_meV_per_atom": {"50 K": 39, "100 K": 37, "200 K": 22, "298 K": -2, "600 K": -119, "1000 K": -332}, "vibrational_entropy_J_per_K_mol_atoms": {"50 K": 1.8, "100 K": 7.7, "200 K": 19.5, "298 K": 28.1, "600 K": 44.6, "1000 K": 57.2}, "isochoric_heat_capacity_J_per_K_mol_atoms": {"50 K": 4.8, "100 K": 12.9, "200 K": 20.3, "298 K": 22.6, "600 K": 24.3, "1000 K": 24.7}, "isochoric_specific_heat_at_298_K_J_per_g_K": 0.524, "mean_on_site_force_constant_N_per_m": {"Sc": 91, "Se": 124, "S": 151}, "rms_displacement_along_one_axis_at_298_K_Å": {"Sc": 0.092, "Se": 0.077, "S": 0.076}, "rms_displacement_along_one_axis_at_0_K_Å": {"Sc": 0.05, "Se": 0.04, "S": 0.047}, "rms_displacement_by_axis_at_298_K_Å": {"Sc": {"c": 0.091, "perpendicular to c": 0.093}, "Se": {"c": 0.076, "perpendicular to c": 0.078}, "S": {"c": 0.077, "perpendicular to c": 0.076}}}, "structure": {"cell": {"a": 3.717, "c": 45.606}, "sites": [["Sc", "3a", 0, 0, 0], ["Sc", "6c", 0, 0, 0.2045], ["Sc", "6c", 0, 0, 0.3995], ["Se", "3b", 0, 0, 0.5], ["S", "6c", 0, 0, 0.098], ["S", "6c", 0, 0, 0.3006]], "relaxed_in": "r²SCAN", "starting_structure": "a calculated one from the Alexandria database"}, "ground_state": {"method": "r²SCAN", "program": "dft", "energy_above_hull_meV_per_atom": 33, "magnetic_order": "none"}, "notes_on_the_results": {"notes": ["The zone's boundary is listed only where a wave doubles the cell. The softest mode there has 47% of its kinetic energy on Sc, 35% on Se and 19% on S, and moves the atoms mostly perpendicular to c."]}, "run_times": {"this_property": ["r²SCAN single point (10 atoms, 800 k-points): 35 s on 4 vCPUs (Intel Xeon).", "r²SCAN single point, 75 runs: from 39 s (10 atoms, 800 k-points) to 5.7 min (40 atoms, 200 k-points) on 16 vCPUs, summing to 3.1 h.", "phonopy, phonon spectrum and thermal properties from given force constants (10 atoms): 2 s on 4 vCPUs (AMD EPYC).", "phonopy, phonon density of states from given force constants (10 atoms): 2 s on 4 vCPUs (AMD EPYC).", "phonopy, phonon dispersion from given force constants (10 atoms): 2 s on 4 vCPUs (AMD EPYC).", "Together these used 49 vCPU-hours."]}}